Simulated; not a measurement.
{"formula": "YSc2AgN", "space_group": "P4/mmm", "property": "plasma frequency and Fermi velocity", "method": {"name": "r²SCAN", "program": "The DFT code and BoltzTraP2 26.3.1", "known_error": "In our tests on 28 metals, its plasma frequencies missed the measured ones by 13% in the median and were mostly too high, most of all in the magnets Fe and FeSn, at 1.7 and 2.6 times the measured."}, "notes": ["BoltzTraP2 interpolated the bands from 210 irreducible k-points. The sums over the Fermi surface are at 300 K, without spin–orbit coupling. The plasma frequency is Drude's, unscreened. All electrons are taken to have one mean free path λ, which isn't calculated. Correlations that make electrons heavier are left out.", "These are the figures of the magnetic order that is given, and can change much with that order."], "caution": "The crystal's structure or ground state is in some doubt; see the notes after the results.", "values": {"plasma_frequency_eV": 2.35, "rms_fermi_velocity_1e5_m_per_s": 2.52, "resistivity_times_mean_free_path_1e-16_ohm_m2": 26.8, "lowest_plasma_frequency_eV": 1.99, "highest_plasma_frequency_eV": 2.52, "resistivity_times_mean_free_path_along_best_axis_1e-16_ohm_m2": 24.3, "resistivity_times_mean_free_path_along_worst_axis_1e-16_ohm_m2": 33.8, "spin_polarisation_of_current_percent": -59}, "structure": {"cell": {"a": 4.41, "c": 4.836}, "sites": [["Y", "1a", 0, 0, 0], ["Sc", "2e", 0, 0.5, 0.5], ["Ag", "1c", 0.5, 0.5, 0], ["N", "1b", 0, 0, 0.5]], "relaxed_in": "r²SCAN", "starting_structure": "a calculated one from the Alexandria database"}, "ground_state": {"method": "r²SCAN", "program": "dft", "energy_above_hull_meV_per_atom": 70, "magnetic_order": "ferromagnetic"}, "notes_on_the_results": {"notes": ["The plasma frequency is 2.52 eV in the ab plane and 1.99 along c, with a root mean square of 2.35.", "The resistivity times λ is 24.3 × 10⁻¹⁶ Ω m² in the ab plane and 33.8 along c, with a harmonic mean of 26.8.", "The mean plasma frequency is 1.07 eV for the majority spin and 2.10 eV for the minority spin, which add in squares. In these sums the two spins have 0.40 and 0.23 states per eV and atom, with root-mean-square velocities of 1.44 and 3.70 × 10⁵ m/s. With one relaxation time, the current's spin polarisation is 59%, in favour of the minority spin.", "The remaining notes are on the crystal's structure and ground state.", "DFT often gives a metal weak moments that the real one lacks, so this one's may not be real."]}, "run_times": {"this_property": ["r²SCAN single point with band energies (5 atoms, 896 k-points, bands at 90 k-points, spin-polarised): 22 s on 4 vCPUs (AMD EPYC).", "r²SCAN single point with band energies, 2 runs (5 atoms, 896 k-points, spin-polarised): 10 s (bands at 210 k-points) and 12 s (bands at 320 k-points) on 16 vCPUs (AMD EPYC).", "BoltzTraP2, band interpolation and Boltzmann transport, 2 runs (5 atoms, 10 bands): 6 s (90 irreducible k-points) and 6 s (210 irreducible k-points) on 4 vCPUs (Intel Xeon).", "Together these used 8.1 vCPU-minutes."]}}